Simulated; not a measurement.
{"formula": "Ca2CuO3", "space_group": "Immm", "property": "relaxed structure and ground state", "method": {"name": "PBE", "program": "dft", "in_general": "The crystal is relaxed with density functional theory in a plane-wave PAW code, using PBE, a GGA functional, with spin. DFT starts from a learned potential's guess (PET-MAD or PET-OMat) where that lies near the starting structure, and from the starting structure too where the guess goes far. A few collinear magnetic orders are tried wherever a moment survives, and the relaxation keeps the starting symmetry unless such an order lowers it. All this is at 0 K, for perfectly ordered crystals, without zero-point energy, spin–orbit coupling, a Hubbard U or long-range dispersion forces."}, "structure": {"cell": {"a": 3.29, "b": 3.828, "c": 12.178}, "sites": [["Ca", "4i", 0, 0, 0.3507], ["Cu", "2a", 0, 0, 0], ["O", "2d", 0.5, 0, 0.5], ["O", "4i", 0, 0, 0.1607]], "relaxed_in": "PBE", "starting_structure": "a measured one from the Crystallography Open Database", "before_relaxation": {"space_group": "Immm", "cell": {"a": 3.259, "b": 3.779, "c": 12.239}, "sites": [["Ca", "4i", 0, 0, 0.35], ["Cu", "2a", 0, 0, 0], ["O", "2d", 0.5, 0, 0.5], ["O", "4i", 0, 0, 0.16]]}}, "values": {"volume_Å3_per_atom": 12.78, "density_g_per_cm3": 4.15, "formation_energy_eV_per_atom": -2.165, "band_gap_eV": 0.29, "least_direct_gap_eV": 0.48, "magnetic_order": "antiferromagnetic", "net_spin_moment_μB_per_formula_unit": 0.0, "largest_atomic_spin_moment_μB": 0.27}, "measured": ["Measured at an unlisted temperature: a = 3.259 Å, b = 3.779 Å and c = 12.239 Å (Teske and Müller-Buschbaum, Zeitschrift für anorganische und allgemeine Chemie, 1971; COD 2002257). The relaxed volume is 1.8% larger. In the measured cell, the relaxed fractional coordinates put every atom within 0.01 Å of its measured place."], "notes_on_the_results": {"notes": ["Relaxed Ca₂CuO₃: space group Immm, 6 atoms in the primitive cell, 12.78 Å³ per atom, 4.15 g/cm³", "Neighbours: Ca has 7 O (1 at 2.31, 2 at 2.45 and 4 at 2.53 Å). Cu has 4 O (2 at 1.91 and 2 at 1.96 Å) [CuO₄ square]. O1 has 2 Cu at 1.91 Å (180° apart) and 4 Ca at 2.45 Å. O2 has 1 Cu at 1.96 Å and 5 Ca (1 at 2.31 and 4 at 2.53 Å). The shortest Ca–Cu distance is 3.11 Å, Ca–Ca 3.29 Å and Cu–Cu 3.29 Å.", "Formation energy: −2.165 eV per atom, from fcc Ca (space group Fm-3m), fcc Cu (space group Fm-3m) and O₂ molecules.", "Magnetism: antiferromagnetic, with no net moment. Spins are opposed in all of the Cu–Cu pairs at 3.29 Å and in all at 3.83 Å. The spins form alternating (110) layers, 2.5 Å apart. The pairs that O bridges at over 140° are Cu–O–Cu at 3.83 Å (180°), all opposed. The moments within atomic spheres, whose radii are about 0.4 of each atom's shortest bond and so grow with it, are Cu ±0.27, O2 ±0.05 μB.", "This is the lowest state found from seven collinear starts. On the structure relaxed from parallel spins, rougher runs with fewer k-points give the states these energies in meV per Cu, by the share of Cu–Cu pairs that are opposed: half at 3.29 Å and all at 3.83 Å, −14.7; this order (all at 3.29 Å and all at 3.83 Å), −14.1; none at 3.29 Å and all at 3.83 Å, −13.3; no moments, 0. With each relaxed and with the full k-points, this state lies 11.0 meV per Cu below the state without moments. The order that is lowest in the list ends 0.3 meV per Cu above this one.", "Band gap (PBE): 0.29 eV, indirect. The least direct gap is 0.48 eV. That is in the zone of the magnetic cell, which is twice as large as the crystal's primitive cell and folds its bands."]}, "run_times": {"this_calculation": ["PBE single point, 11 runs: from 3 s (6 atoms, 144 k-points, spin-polarised) to 9 s (12 atoms, 144 k-points, spin-polarised, light settings) on 4 vCPUs (AMD EPYC), summing to 63 s.", "PBE single point, 3 runs (spin-polarised): from 13 s (12 atoms, 800 k-points) to 37 s (24 atoms, 400 k-points) on 16 vCPUs, summing to 64 s.", "PBE relaxation (6 atoms, 480 k-points, 7 steps): 8 s on 4 vCPUs (AMD EPYC).", "PBE relaxation, 3 runs: from 5 s (6 atoms, 1,125 k-points, 4 steps) to 52 s (24 atoms, 400 k-points, spin-polarised, 4 steps) on 16 vCPUs, summing to 87 s.", "PBE single point with band energies, 3 runs (12 atoms, 800 k-points, spin-polarised): from 13 s (bands at 48 k-points) to 32 s (bands at 45 k-points) on 16 vCPUs, summing to 62 s.", "Together these used 62 vCPU-minutes."]}}